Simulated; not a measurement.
{"formula": "Na2Sr3Br8", "space_group": "C2/m", "property": "Bader charges", "method": {"name": "r²SCAN+rVV10, with Bader's analysis of the density", "program": "our DFT code", "known_error": "In our tests on over 100 crystals, our DFT code's and VASP's mean charges of an element differed by 0.01 e in the median, and by about 0.3 e at most, in perchlorates, where our DFT code's match a calculation with all the electrons."}, "notes": ["A Bader charge is not an oxidation state: in a salt it's usually smaller, and in an alloy it also counts how the atoms share the space.", "Our own script averages the atoms' charges, and gives any maximum of the density on a bond between two like atoms of a non-metal or metalloid to those atoms.", "The remaining notes are on the crystal's structure and ground state.", "The gap of a halide in r²SCAN+rVV10 is typically 25 to 35% too narrow, by our tests."], "structure": {"cell": {"a": 13.548, "b": 8.78, "c": 7.669, "beta": 94.5}, "sites": [["Na", "4i", 0.2905, 0, 0.9674], ["Sr", "2a", 0, 0, 0], ["Sr", "4h", 0, 0.2531, 0.5], ["Br", "4i", 0.1235, 0, 0.3438], ["Br", "4i", 0.3804, 0, 0.6481], ["Br", "8j", 0.1322, 0.2315, 0.8425]], "relaxed_in": "r²SCAN+rVV10", "starting_structure": "a calculated one from the Alexandria database"}, "values": {"mean_charges_e": {"Na": 0.88, "Sr": 1.58, "Br": -0.81}, "mean_basin_volumes_Å3": {"Na": 10.5, "Sr": 19.3, "Br": 45.9}}, "ground_state": {"method": "r²SCAN+rVV10", "program": "our DFT code", "energy_above_hull_meV_per_atom": 72, "magnetic_order": "none"}, "run_times": {"this_property": ["Our DFT code, r²SCAN+rVV10 single point with Bader charges (13 atoms, 90 k-points): 18 s on 16 vCPUs (Intel Xeon)."]}}